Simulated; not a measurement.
{"formula": "Cs4Ag6S5", "space_group": "P31m", "property": "orbital make-up of the electronic states", "method": {"name": "r²SCAN+rVV10, with Löwdin's projections of the states", "program": "our DFT code", "known_error": "In our tests on 61 crystals, our DFT code and VASP agreed within 0.05 eV on a centre and 1 point on a share nine times in ten, but another choice of orbitals often changes a share by 10 to 60% of itself, and typically moves a centre by 0.1 eV, or by 0.3 for an early metal's d and 0.7 for a metal's p."}, "notes": ["Our DFT code projects the states on free atoms' orbitals, made orthogonal by Löwdin's method, and our own script averages over energy, so counts and shares are approximate.", "A shell's centre is the mean energy of the middle 80% of its filled states, over all its element's atoms, and its marks are the means around their 10% and 90% points. Its count includes its share of the bonds, so a formally empty shell has one too.", "Energies are from the valence-band top, and states are counted down to −12 eV, or −17 for Cs 5p and S 3p. A shell may have gaps between its marks, so its centre is a mean and needn't be a level. Weight in a distant band can pull a mark far out, and the centre too.", "The shares of the highest filled and the lowest empty state are means over any states that are degenerate with them. Those within 0.3 eV can differ, since a flatter band nearby can outweigh that state.", "The empty d shell of Cs isn't projected on, so the other atoms' shares take in part of that weight.", "These states are calculated without spin–orbit coupling, which would split Cs 5p.", "The remaining notes are on the crystal's structure and ground state.", "r²SCAN+rVV10 puts Cu's and Ag's filled d levels too high, so such a compound's gap is typically 0.6 to 1.1 eV too narrow, and can close."], "caution": "Some of these results are doubtful; see the notes after them.", "structure": {"cell": {"a": 9.897, "c": 5.731}, "sites": [["Cs", "1a", 0, 0, 0], ["Cs", "3c", 0.3806, 0, 0.3827], ["Ag", "6d", 0.1701, 0.6998, 0.8509], ["S", "2b", "1/3", "2/3", 0.1183], ["S", "3c", 0.7302, 0, 0.5968]], "relaxed_in": "r²SCAN+rVV10", "starting_structure": "a calculated one from the Open Quantum Materials Database"}, "values": {"filled_shells": {"Cs 5p": {"electrons_per_atom": 6.0, "centre_eV": -8.01, "lower_mark_eV": -8.3, "upper_mark_eV": -7.7}, "Ag 4d": {"electrons_per_atom": 9.8, "centre_eV": -3.52, "lower_mark_eV": -4.7, "upper_mark_eV": -2.2}, "S 3p": {"electrons_per_atom": 5.0, "centre_eV": -1.79, "lower_mark_eV": -4.8, "upper_mark_eV": -0.3}}, "shares_within_0.3_eV_of_the_valence_band_top_percent": {"S 3p": 74, "Ag 4d": 19, "the rest": 8}, "shares_within_0.3_eV_of_the_conduction_band_bottom_percent": {"S 3p": 10, "Ag 4d": 3, "the rest": 87}, "shares_of_the_highest_filled_state_percent": {"S 3p": 66, "Ag 4d": 23, "the rest": 11}, "shares_of_the_lowest_empty_state_percent": {"S 3p": 8, "Ag 4d": 1, "the rest": 91}}, "ground_state": {"method": "r²SCAN+rVV10", "program": "our DFT code", "energy_above_hull_meV_per_atom": 22, "magnetic_order": "none"}, "notes_on_the_results": {"notes": ["The highest energy at which Cs 5p holds most of the states is −7.78 eV, and the next band begins 2.65 eV above that.", "The rest of the states lies in shells that aren't named, such as most elements' outer s, or in no orbital, as between the atoms. At the conduction-band bottom it is so large that the named shells are a poor description. Most metals' empty p shells aren't projected on, so their neighbours' counts and shares take in part of that weight."]}, "run_times": {"this_property": ["Our DFT code, r²SCAN+rVV10 single point with density of states (15 atoms, 45 k-points, 490-point k-mesh for the density of states): 29 s on 16 vCPUs (AMD EPYC)."]}}